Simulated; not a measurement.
{"formula": "YPu4O10", "space_group": "I4/m", "property": "magnetic ground state among collinear orders", "method": {"name": "r²SCAN", "program": "dft", "known_error": "On compounds of Ce, Yb and the actinides in our tests, it told rightly whether a magnet has a net moment or is an antiferromagnet in 29 of 41, and gave moments to 30 of 43 that have no magnetic order."}, "notes": ["The moments are spins alone, and a site's is that within a sphere whose radius is about 0.4 of its atom's shortest bond.", "A label such as O1 counts that element's sites, in the structure's order.", "The values with spin–orbit coupling rest on a further run, with no atom moved and the spins started along c. All the others leave it out. A small change in an actinide's spin doesn't show that the coupling matters little.", "The polarisation is averaged over about 0.1 eV.", "A partly filled 5f shell has several states in r²SCAN, and a calculation can end in one that is up to 0.1 eV per atom above the lowest, with another gap and another ranking of the magnetic orders.", "The moments on plutonium are the spins alone, without the orbital moment, which opposes the spin and is usually as large or larger. The real moments on plutonium, and their order, may be quite different, or they may vanish.", "r²SCAN can give a metal moments that are too large, or that the real one lacks, and can choose the wrong order."], "caution": "Some of these results are doubtful; see the notes after them.", "values": {"magnetic_order": "ferromagnetic", "kind_of_order_is_decided_in_this_method": true, "net_moment_μB_per_formula_unit": 15.0, "magnetisation_T": 0.91, "site_moments_μB": {"Pu": 3.51, "O1": -0.08, "O2": -0.07}, "spin_polarisation_at_fermi_level_percent": 100, "whole_band_gap_of_the_insulating_spin_eV": 3.35, "with_spin_orbit": {"sizes_of_spin_moments_μB": {"Pu": 3.34}, "net_spin_moment_μB_per_formula_unit": 14.42}, "without_it_on_the_same_k_points": {"sizes_of_spin_moments_μB": {"Pu": 3.51}, "net_spin_moment_μB_per_formula_unit": 15.0}, "list_of_orders": [{"order": "parallel spins", "energy_meV_per_magnetic_atom": 0}, {"order": "spins opposed in 3/8 of the Pu–Pu pairs at 3.79 Å, none at 3.82 Å and 65% at 6.57 Å", "energy_meV_per_magnetic_atom": 14.2}, {"order": "spins opposed in 3/8 of the Pu–Pu pairs at 3.79 Å, half at 3.82 Å and 3/5 at 6.57 Å", "energy_meV_per_magnetic_atom": 15.2}, {"order": "spins opposed in 3/8 of the Pu–Pu pairs at 3.79 Å, all at 3.82 Å and 45% at 6.57 Å", "energy_meV_per_magnetic_atom": 38}]}, "structure": {"cell": {"a": 8.494, "c": 5.338}, "sites": [["Y", "2a", 0, 0, 0], ["Pu", "8h", 0.2009, 0.3994, 0], ["O", "4d", 0, 0.5, 0.25], ["O", "16i", 0.1017, 0.2032, 0.2535]], "relaxed_in": "r²SCAN", "starting_structure": "a guess, made by putting other elements into another crystal's structure, and relaxing or resizing it with learned potentials"}, "ground_state": {"method": "r²SCAN", "program": "dft", "energy_above_hull_meV_per_atom": 9}, "notes_on_the_results": {"notes": ["By their coarse meshes of k-points, the list's energies can be several meV off.", "This is the lowest state found from ten collinear starts. The list's distances and energies, per Pu, are from rougher runs with fewer k-points, on the structure relaxed from parallel spins. With the two compared states relaxed and with the full k-points, the best other state (spins opposed in 3/8 of the pairs at 3.79 Å, half at 3.82 Å and 3/5 at 6.57 Å) lies 10.5 meV per Pu higher. The list leaves out further states, from +39 up.", "It is a half-metal, with its gap in the minority spin. r²SCAN puts the filled 5f levels of plutonium too high and the empty ones too low, which can close a gap, and then makes its magnetic order and spin polarisation unreliable. Such salts are usually insulators, so the real crystal may well have a gap."]}}